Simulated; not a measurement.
{"formula": "SrNi2In", "space_group": "R-3m", "property": "plasma frequency and Fermi velocity", "method": {"name": "r²SCAN", "program": "The DFT code and BoltzTraP2 26.3.1", "known_error": "In our tests on 28 metals, its plasma frequencies missed the measured ones by 13% in the median and were mostly too high, most of all in the magnets Fe and FeSn, at 1.7 and 2.6 times the measured."}, "notes": ["BoltzTraP2 interpolated the bands from 15616 irreducible k-points. The sums over the Fermi surface are at 300 K, without spin–orbit coupling. The plasma frequency is Drude's, unscreened. All electrons are taken to have one mean free path λ, which isn't calculated. Correlations that make electrons heavier are left out."], "values": {"plasma_frequency_eV": 4.86, "rms_fermi_velocity_1e5_m_per_s": 5.4, "resistivity_times_mean_free_path_1e-16_ohm_m2": 11.7, "lowest_plasma_frequency_eV": 2.41, "highest_plasma_frequency_eV": 5.7, "resistivity_times_mean_free_path_along_best_axis_1e-16_ohm_m2": 8.64, "resistivity_times_mean_free_path_along_worst_axis_1e-16_ohm_m2": 39.2}, "structure": {"cell": {"a": 4.382, "c": 15.689}, "sites": [["Sr", "3a", 0, 0, 0], ["Ni", "6c", 0, 0, 0.1845], ["In", "3b", 0, 0, 0.5]], "relaxed_in": "r²SCAN", "starting_structure": "a calculated one from the Alexandria database"}, "ground_state": {"method": "r²SCAN", "program": "dft", "energy_above_hull_meV_per_atom": 82, "magnetic_order": "none"}, "notes_on_the_results": {"notes": ["The plasma frequency is 5.70 eV in the ab plane and 2.41 along c, with a root mean square of 4.86. On their own k-mesh, these sums have 0.67 states per eV and atom at the Fermi level.", "The resistivity times λ is 8.64 × 10⁻¹⁶ Ω m² in the ab plane and 39.2 along c, with a harmonic mean of 11.7."]}, "run_times": {"this_property": ["r²SCAN single point with band energies, 7 runs (4 atoms, 675 k-points): from 9 s (bands at 101 k-points) to 20 s (bands at 320 k-points) on 4 vCPUs (AMD EPYC), summing to 1.9 min.", "r²SCAN single point with band energies, 11 runs (4 atoms, 675 k-points): from 9 s (bands at 638 k-points) to 19 s (bands at 2,603 k-points) on 16 vCPUs (AMD EPYC), summing to 2.5 min.", "BoltzTraP2, band interpolation and Boltzmann transport, 4 runs (4 atoms, 3 bands): from 6 s (101 irreducible k-points) to 16 s (1,744 irreducible k-points) on 4 vCPUs (AMD EPYC), summing to 35 s.", "BoltzTraP2, band interpolation and Boltzmann transport, 2 runs (4 atoms, 3 bands): 2.2 min (5,975 irreducible k-points) and 19 min (15,616 irreducible k-points) on 32 vCPUs.", "Together these used 12 vCPU-hours."]}}